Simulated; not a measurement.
{"formula": "HfZrO4", "space_group": "I4_1/a", "property": "orbital make-up of the electronic states", "method": {"name": "r²SCAN, with Löwdin's projections of the states", "program": "our DFT code", "known_error": "In our tests on 61 crystals, our DFT code and VASP agreed within 0.05 eV on a centre and 1 point on a share nine times in ten, but another choice of orbitals often changes a share by 10 to 60% of itself, and typically moves a centre by 0.1 eV, or by 0.3 for an early metal's d and 0.7 for a metal's p."}, "notes": ["Our DFT code projects the states on free atoms' orbitals, made orthogonal by Löwdin's method, and our own script averages over energy, so counts and shares are approximate.", "A shell's centre is the mean energy of the middle 80% of its filled states, over all its element's atoms, and its marks are the means around their 10% and 90% points. Its count includes its share of the bonds, so a formally empty shell has one too.", "What a shell has below the lowest energy that is counted, as in the 2s bands of N, O and F, is left out, so its count can be short.", "Energies are from the valence-band top, and states are counted down to −12 eV. A shell may have gaps between its marks, so its centre is a mean and needn't be a level. Weight in a distant band can pull a mark far out, and the centre too.", "The shares of the highest filled and the lowest empty state are means over any states that are degenerate with them. Those within 0.3 eV can differ, since a flatter band nearby can outweigh that state.", "The rest of the states lies in shells that aren't named, such as most elements' outer s, or in no orbital, as between the atoms. Most metals' empty p shells aren't projected on, so their neighbours' counts and shares take in part of that weight.", "These states are calculated without spin–orbit coupling, which would split Hf 5d.", "The remaining notes are on the crystal's structure and ground state.", "The gap in r²SCAN is typically 20 to 30% too narrow, by our tests."], "structure": {"origin_choice": 2, "cell": {"a": 5.076, "c": 10.43}, "sites": [["Hf", "4a", 0, 0.25, 0.125], ["Zr", "4b", 0, 0.25, 0.625], ["O", "16f", 0.2486, -0.0012, 0.7768]], "relaxed_in": "r²SCAN", "starting_structure": "a calculated one from the Materials Project"}, "values": {"filled_shells": {"Hf 5d": {"electrons_per_atom": 1.6, "centre_eV": -3.17, "lower_mark_eV": -4.4, "upper_mark_eV": -1.0}, "Zr 4d": {"electrons_per_atom": 1.7, "centre_eV": -3.12, "lower_mark_eV": -4.5, "upper_mark_eV": -0.9}, "O 2p": {"electrons_per_atom": 4.9, "centre_eV": -2.14, "lower_mark_eV": -4.2, "upper_mark_eV": -0.4}}, "shares_within_0.3_eV_of_the_valence_band_top_percent": {"O 2p": 95, "Zr 4d": 2, "Hf 5d": 1, "the rest": 2}, "shares_within_0.3_eV_of_the_conduction_band_bottom_percent": {"Zr 4d": 77, "Hf 5d": 14, "O 2p": 6, "the rest": 3}, "shares_of_the_highest_filled_state_percent": {"O 2p": 98, "the rest": 1}, "shares_of_the_lowest_empty_state_percent": {"Zr 4d": 67, "Hf 5d": 31, "O 2p": 1}}, "ground_state": {"method": "r²SCAN", "program": "our DFT code", "energy_above_hull_meV_per_atom": 38, "magnetic_order": "none"}, "run_times": {"this_property": ["Our DFT code, r²SCAN single point with density of states (12 atoms, 6×6×6 k-mesh, 12×12×12 k-mesh for the density of states): 13 s on 16 vCPUs (AMD EPYC)."]}}